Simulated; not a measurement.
{"formula": "La2HfO5", "space_group": "C2/c", "property": "Bader charges", "method": {"name": "r²SCAN, with Bader's analysis of the density", "program": "our DFT code", "known_error": "In our tests on over 100 crystals, our DFT code's and VASP's mean charges of an element differed by 0.01 e in the median, and by about 0.3 e at most, in perchlorates, where our DFT code's match a calculation with all the electrons."}, "notes": ["A Bader charge is not an oxidation state: in a salt it's usually smaller, and in an alloy it also counts how the atoms share the space.", "Our own script averages the atoms' charges, and gives any maximum of the density on a bond between two like atoms of a non-metal or metalloid to those atoms.", "The values leave out spin–orbit coupling.", "The remaining notes are on the crystal's structure and ground state.", "The gap in r²SCAN is typically 20 to 30% too narrow, by our tests."], "caution": "The crystal's structure or ground state is in some doubt; see the notes after the results.", "structure": {"cell": {"a": 11.718, "b": 5.624, "c": 7.889, "beta": 110.5}, "sites": [["La", "8f", 0.1712, 0.4739, 0.3325], ["Hf", "4a", 0, 0, 0], ["O", "4e", 0, 0.1319, 0.25], ["O", "8f", 0.1367, 0.2475, 1.0347], ["O", "8f", 0.1473, 0.2409, 0.6031]], "relaxed_in": "r²SCAN", "starting_structure": "a calculated one from the Materials Project"}, "values": {"mean_charges_e": {"La": 2.13, "Hf": 2.7, "O": -1.39}, "mean_basin_volumes_Å3": {"La": 19.1, "Hf": 10.2, "O": 14.7}}, "ground_state": {"method": "r²SCAN", "program": "our DFT code", "energy_above_hull_meV_per_atom": 49, "magnetic_order": "none"}, "notes_on_the_results": {"notes": ["The remaining notes are on the crystal's structure and ground state.", "The crystal's relaxation moved far from the starting structure.", "Another structure of this formula, one from the Materials Project in space group Pnma, lies 22 meV per atom below the crystal."]}, "run_times": {"this_property": ["Our DFT code, r²SCAN single point with Bader charges (16 atoms, 200 k-points): 15 s on 16 vCPUs (AMD EPYC)."]}}